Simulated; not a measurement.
{"formula": "Nb7Ni6", "space_group": "R-3m", "property": "surface energy and work function", "of": {"face": "(1 0 -1 1)", "terminations": ["Nb, with 2 Ni at 0.30 Å beneath it as cut", "Nb, with Ni at 0.30 Å beneath it as cut"]}, "method": {"name": "r²SCAN on a slab", "program": "dft", "known_error": "In our r²SCAN tests, work functions were 0.2 eV too low on average and up to 0.7 (37 faces of 16 crystals), and five elements' mean surface energies within 21% of measurement; compounds' are untested."}, "notes": ["The surface stress is rough: in our test on one face of a metal, it went from 0.8 to 1.9 N/m with the mesh and the thickness.", "The slab's two sides differ, so its energy and stress are their means, and any pair of numbers is in the order of the terminations.", "The slab is bare and stoichiometric. A learned potential (PET-OMat) chose its cut and starting positions, from which r²SCAN relaxed it, with its middle held. A reconstruction may have been missed, and no other thickness was tried."], "caution": "Some of these results are doubtful; see the notes after them.", "structure": {"cell": {"a": 4.902, "c": 26.84}, "sites": [["Nb", "3a", 0, 0, 0], ["Nb", "6c", 0, 0, 0.164], ["Nb", "6c", 0, 0, 0.3469], ["Nb", "6c", 0, 0, 0.4514], ["Ni", "18h", 0.1635, 0.8365, 0.7448]], "relaxed_in": "r²SCAN", "starting_structure": "a calculated one from the Materials Project", "slab": {"atoms": 39, "thickness_A": 12.6, "surface_cell": {"a": 4.9, "b": 9.38, "gamma": 105.1}}}, "values": {"mean_surface_energy_J_per_m2": 2.59, "work_function_eV": [4.0, 4.29], "mean_tensile_surface_stress_averaged_over_directions_N_per_m": 3.3, "outer_atoms_move_out_from_slab_middle_A": [{"Nb": -0.21}, {"Nb": -0.2}]}, "ground_state": {"method": "r²SCAN", "program": "dft", "energy_above_hull_meV_per_atom": 0, "magnetic_order": "ferromagnetic", "kind_of_order_is_decided_in_this_method": false}, "notes_on_the_results": {"notes": ["The slab loses the crystal's weak moments, of up to 0.19 μB, so its energy is counted from the crystal without them. A run can lose moments even where they would lower its energy, so a slab with moments may be lower.", "The cut breaks 29.3 Nb–Ni (2.55 to 3.00 Å), 24.8 Nb–Nb (2.83 to 3.15 Å) and 9.0 Ni–Ni (2.40 to 2.50 Å) bonds per nm², for the two new faces together.", "Another cut of this face, which the learned potential puts about as low or lower, wasn't calculated to the end or failed a check.", "The remaining notes are on the crystal's structure and ground state.", "The magnetic order is undecided, since the lowest states are too close to rank with confidence. DFT often gives a metal weak moments that the real one lacks, so this one's may not be real."]}, "run_times": {"this_property": ["The learned potential PET-OMat, first guess at the structure, which DFT may not use (13 atoms): 12 s on 4 vCPUs (AMD EPYC).", "The learned potential PET-OMat, screening and relaxations of candidate slabs, 3 runs (at most 96 atoms): from 46 s (1 face) to 1.9 min (13 faces) on 16 vCPUs (Intel Xeon), summing to 3.7 min.", "r²SCAN relaxation in a fixed cell, with its SCF unconverged (26 atoms, 64 k-points, spin-polarised, cell with vacuum): 4.5 min on 16 vCPUs (AMD EPYC).", "r²SCAN relaxation in a fixed cell, 4 runs (spin-polarised, cell with vacuum): from 15 min to 60 min (both of those: 39 atoms, 32 k-points, 5 steps) on 16 vCPUs (AMD EPYC), summing to 2.6 h.", "r²SCAN single point, 7 runs: from 87 s (13 atoms, 1,152 k-points) to 19 min (39 atoms, 72 k-points, spin-polarised, cell with vacuum) on 16 vCPUs, summing to 51 min.", "r²SCAN relaxation in a fixed cell, unfinished (78 atoms, 16 k-points, spin-polarised, cell with vacuum): 6.6 h on 16 vCPUs (AMD EPYC).", "Together these used 164 vCPU-hours.", "These runs were for 4 cuts of its faces together."]}}